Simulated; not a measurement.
{"formula": "Lu4Hf3O12", "space_group": "P-1", "property": "electric field gradients and quadrupole couplings", "method": {"name": "r²SCAN", "program": "dft", "known_error": "In our tests on 74 crystals, 83 quadrupole couplings of various elements lay typically 10% from the measured ones, and within 25% four times in five, though small ones can be far off."}, "notes": ["The gradients are for atoms at rest. Vzz is the tensor's principal value of largest size. A coupling is the size of eQVzz/h, for the isotope's tabulated quadrupole moment Q (Stone, IAEA, INDC(NDS)-0833, 2021). A site's number counts its element's sites in the structure's order.", "Spin–orbit coupling is left out, which can move the gradients at and beside Lu and Hf. In our tests it moved some heavy elements' by next to nothing, and Bi's in Bi₂Se₃ by over half.", "The remaining notes are on the crystal's structure and ground state.", "The gap in r²SCAN is typically 20 to 30% too narrow, by our tests.", "With spin–orbit coupling a gap in r²SCAN is usually too narrow, so it needn't be nearer the real one than the gap without."], "caution": "Some of these results are doubtful; see the notes after them.", "values": {"sites": {"Lu1": {"Vzz_1e21_V_per_m2": -16.2, "asymmetry": 0.72, "isotope": "175Lu", "quadrupole_coupling_size_MHz": 1365, "highest_NQR_line_MHz": 276}, "Lu2": {"Vzz_1e21_V_per_m2": -14.5, "asymmetry": 0.9, "isotope": "175Lu", "quadrupole_coupling_size_MHz": 1220, "highest_NQR_line_MHz": 239}, "Hf1": {"Vzz_1e21_V_per_m2": 31.6, "asymmetry": 0.56, "isotope": "177Hf", "quadrupole_coupling_size_MHz": 2573, "highest_NQR_line_MHz": 533}, "Hf2": {"Vzz_1e21_V_per_m2": 23.2, "asymmetry": 0.86, "isotope": "177Hf", "quadrupole_coupling_size_MHz": 1887, "highest_NQR_line_MHz": 373}, "O1": {"Vzz_1e21_V_per_m2": 1.74, "asymmetry": 0.53, "Vzz_axis": "at 52° to its shortest bond (to Hf)", "isotope": "17O", "quadrupole_coupling_size_MHz": 1.08, "highest_NQR_line_MHz": 0.308}, "O2": {"Vzz_1e21_V_per_m2": 1.37, "asymmetry": 0.23, "Vzz_axis": "at 23° to its shortest bond (to Hf)", "isotope": "17O", "quadrupole_coupling_size_MHz": 0.846, "highest_NQR_line_MHz": 0.251}, "O3": {"Vzz_1e21_V_per_m2": 2.19, "asymmetry": 0.16, "Vzz_axis": "at 28° to its shortest bond (to Hf)", "isotope": "17O", "quadrupole_coupling_size_MHz": 1.35, "highest_NQR_line_MHz": 0.404}, "O4": {"Vzz_1e21_V_per_m2": -2.0, "asymmetry": 0.43, "Vzz_axis": "at 27° to its shortest bond (to Hf)", "isotope": "17O", "quadrupole_coupling_size_MHz": 1.24, "highest_NQR_line_MHz": 0.359}, "O5": {"Vzz_1e21_V_per_m2": 1.99, "asymmetry": 0.92, "Vzz_axis": "at 75° to its shortest bond (to Hf)", "isotope": "17O", "quadrupole_coupling_size_MHz": 1.23, "highest_NQR_line_MHz": 0.329}, "O6": {"Vzz_1e21_V_per_m2": 2.07, "asymmetry": 0.75, "Vzz_axis": "at 47° to its shortest bond (to Hf)", "isotope": "17O", "quadrupole_coupling_size_MHz": 1.28, "highest_NQR_line_MHz": 0.353}}}, "structure": {"cell": {"a": 6.237, "b": 6.259, "c": 6.438, "alpha": 99.86, "beta": 98.75, "gamma": 99.48}, "sites": [["Lu", "2i", 0.3063, 0.1349, 0.6112], ["Lu", "2i", 0.3882, 0.6986, 0.8662], ["Hf", "1a", 0, 0, 0], ["Hf", "2i", 0.1509, 0.6039, 0.3291], ["O", "2i", 0.0284, 0.6771, 0.8864], ["O", "2i", 0.0822, 0.9185, 0.3075], ["O", "2i", 0.1721, 0.4267, 0.5736], ["O", "2i", 0.3157, 0.0699, 0.941], ["O", "2i", 0.4142, 0.5812, 0.1787], ["O", "2i", 0.4149, 0.8116, 0.5681]], "relaxed_in": "r²SCAN", "starting_structure": "a guess, made by putting other elements into another crystal's structure, and relaxing or resizing it with learned potentials"}, "ground_state": {"method": "r²SCAN", "program": "dft", "energy_above_hull_meV_per_atom": 0, "magnetic_order": "none"}, "notes_on_the_results": {"notes": ["By Löwdin's projections, O3's p orbital along the axis of Vzz holds 1.64 electrons, and the two across it 1.68 each on average; O4's p orbital along the axis of Vzz holds 1.68 electrons, and the two across it 1.66 each on average; O6's p orbital along the axis of Vzz holds 1.65 electrons, and the two across it 1.68 each on average. These counts move charge from anions to cations, so they compare only between sites with like neighbours, and to about 0.03 electron. In our tests an imbalance of under 0.2 electron followed the gradient poorly.", "Where the asymmetry is near 1, Vzz's sign and axis say little."]}, "run_times": {"this_property": ["r²SCAN single point with electric field gradients (19 atoms, 180 k-points): 18 s on 16 vCPUs (AMD EPYC).", "r²SCAN single point (19 atoms, 180 k-points): 27 s on 16 vCPUs (AMD EPYC).", "Together these used 12 vCPU-minutes."]}}